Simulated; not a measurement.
{"formula": "YRuGe", "space_group": "I4/mmm", "property": "optical response and colour of a metal", "method": {"name": "r²SCAN", "program": "dft", "known_error": "In our tests on 21 metals, its reflectance near 633 nm missed the measured one by 4 percentage points in the median, but by 19 to 28 in copper, TiN and AuAl₂, and in an earlier test by 38 in VN."}, "notes": ["The spectrum is that of independent particles, without local fields or spin–orbit coupling. The free electrons' damping isn't calculated, but taken as 0.1 eV. The transitions between bands are smeared by 0.1 eV, and their lifetimes, which would smooth peaks and dips, are left out.", "A reflectance is a flat surface's at normal incidence, and the colour is that of its mirror reflection in daylight. They and ε are means over polarisations. The film is free-standing and has that mean ε, and the sunlight is AM1.5G. The sphere is far smaller than the wavelength, and a value for a range is a mean over photon energy. The dip is the lowest clear local minimum from 390 to 750 nm, and its place is only rough.", "The lowest plasmon is taken as the first energy at which ε₁ rises through zero with an ε₂ under 2, or under 5 if that zero is sharp. The strongest peak of energy loss can lie far higher. Over 8 eV ε₁ often grazes zero, so the plasmon can be many eV wide, and another zero could have counted. Its energy hasn't been tested against measurement."], "structure": {"cell": {"a": 4.204, "c": 13.449}, "sites": [["Y", "4e", 0, 0, 0.147], ["Ru", "4c", 0, 0.5, 0], ["Ge", "4e", 0, 0, 0.388]], "relaxed_in": "r²SCAN", "starting_structure": "a calculated one from the Open Quantum Materials Database"}, "values": {"unscreened_plasma_energy_of_free_electrons_eV": 2.8, "least_unscreened_plasma_energy_over_polarisations_eV": 1.68, "polarisation_of_plasmon_and_onset": "across c", "lowest_plasmon_eV": 14.76, "interband_onset_eV": null, "reflectance_percent": {"450 nm": 58, "550 nm": 53, "633 nm": 48, "650 nm": 48}, "permittivity_at_633_nm": {"ε1": 10, "ε2": 19}, "dip_in_reflectance": {"wavelength_nm": 660, "reflectance_percent": 48}, "interband_ε2": {"0.5 eV": 15, "0.75 eV": 21, "1 eV": 18, "1.25 eV": 24, "1.5 eV": 25, "2 eV": 20, "3 eV": 11, "5 eV": 11}, "colour_CIELAB": {"L*": 78, "a*": -4, "b*": -4, "C*": 5}, "sunlight_absorbed_by_an_opaque_piece_percent": 48, "daylight_through_a_10_nm_film_percent": 18, "width_of_hyperbolic_range_eV": 0.0, "absorption_of_a_small_sphere_in_water_um2_per_um3": {"400 to 700 nm": 13, "700 to 1350 nm": 4.0}, "mean_interband_ε2_from_800_to_2500_nm": 21}, "ground_state": {"method": "r²SCAN", "program": "dft", "energy_above_hull_meV_per_atom": 0, "magnetic_order": "none"}, "notes_on_the_results": {"notes": ["The free electrons' plasma energy is 2.80 eV (3.2 across c and 1.7 along c). The plasmon is given for light polarised across c, where the crystal conducts best. That polarisation's ε₁ first rises through zero at 0.53 eV, but with an ε₂ of 27 that is too damped to count as a plasmon. The lowest zero that is sharp, or has little loss, is the plasmon at 14.76 eV.", "Up to 8 eV, the mean ε₂ of the transitions between bands has local peaks of 26 at 1.4 eV, 26 at 2.4 eV and 11 at 4.8 eV. For light polarised across c, the ε₂ of the transitions between bands is already over 1 at 0.3 eV, the lowest energy that is looked at, so no onset is given. A clear window, in which it stays under 1 just above the plasmon, is looked for only where the plasmon lies under 5 eV.", "At 633 nm, depending on the polarisation, it reflects 47% across c and 50% along c, a contrast of 3 points.", "Between 0.5 and 5 eV, a small sphere of it in water absorbs with its most prominent peak at 3.68 eV, where its cross-section for each volume is 41 μm² per μm³ and ε is −0.67 + 6.9i for the polarisation that absorbs most. The sphere's plasmon needs ε₁ near −3.5 and a small ε₂.", "From 2.86 eV to 3.79 eV, ε₁ is negative for one polarisation and positive for another, and that is the widest of several such stretches. But to count as hyperbolic it has to be larger in size than ε₂ in both, and no such range is 0.05 eV wide. Within that stretch it comes nearest at 3.33 eV, where ε is −2.7 + 7.8i across c and 2.9 + 8.6i along c."]}, "run_times": {"this_property": ["r²SCAN single point with independent-particle optics (6 atoms, 512 k-points, 55 empty bands): 4.8 min on 4 vCPUs (AMD EPYC)."]}}